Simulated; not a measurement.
{"what": "The least recoil energy that knocks F off a surface, as in sputtering and in the ion step of plasma atomic layer etching", "surface": "bare α-Al₂O₃(0001), then modified (O replaced by 2 F: 4 in the cell, or 2.9 per nm²)", "kick": "It's given to the F atom, along the outward normal.", "series": "Other records change the material, its ending, the modifier, its coverage, the kicked atoms or the angle.", "method": "Born–Oppenheimer molecular dynamics in plane-wave PAW DFT, with r²SCAN in VASP, a cutoff of 400 eV and no dipole correction. It has Γ alone, Gaussian smearing of 0.08 eV, whose free energy it follows, and the PAW files Al, F and O.", "search": "The kicked atoms are given one common velocity, and the rest start still, at 0 K. Velocity Verlet moves them on VASP's forces, with no thermostat and a time step that keeps each move under about 0.1 Å. As bonds stretch, the electrons are solved again from spin-polarised starts, and a lower state is taken. A trial near the threshold then goes back to about where that state became the lower. The energy that it still gains is added to the outward motion of the kicked atoms and their ligands. A trial ends once the leading atom has turned back, or has come clear, with whatever it carries, by 2.5 Å more than the covalent radii's sum and at least 4 Å, or by 0.8 Å less once it's over the whole slab and pulled by under 0.2 eV/Å. One that does neither in 1.6 ps or 700 steps, or that nears the slab's next image, counts as not leaving. One that is clear counts as leaving if it has energy to spare. That is its kinetic energy along the normal, less the binding that remains and the numerical drift of the total energy, of which a hot molecule, or one with atoms that weren't kicked, is charged only its rise's share. The binding comes from the slab and the fragment calculated apart, each neutral and as it stands. Kicks are tried until one that takes it off and one that doesn't lie within 6%. That assumes that a stronger kick never does less, which can fail where the atom runs into others or can take them with it. Where that seemed likely, a weaker kick was tried too.", "limits": "This is one site and one direction, and counts only the first flight. What leaves is taken to be neutral, and the electrons stay in their lowest state that was found. Their total spin is free to change, which a real flight may be too quick for, and would then cost more. There are no vibrations, which would spread the threshold, and no spin–orbit coupling, which would lower it for a heavy open-shell atom. It isn't the ion energy at which sputtering begins, since an ion passes on only part of its energy, and that has to be turned outwards.", "check_against_measurements": "Three thresholds in r²SCAN were checked against electron-beam damage. A threshold's largest part is the energy to free an atom, which was checked by 24 elements' cohesive energies, without zero-point or spin–orbit terms. In r²SCAN those are a mean of 0.36 eV (6%) off, and the differences between elements 0.51 eV (25%), of which 94% have the right sign. The three thresholds meet the marks that were set beforehand, and those differences miss theirs, of 20%. Neither check has a surface of this sort, so it's unchecked.", "slab": "Al₅₆F₈O₈₀, over 137 Å². The slab was cut from the bulk crystal, with 4 Al–O₃–Al layers, of which the lowest is held. Its back is bare and relaxed. The modified layer is the lowest, in r²SCAN+rVV10 in our DFT code, of those that learned potentials proposed after 9,553 trial structures. A plasma leaves a layer that is less ordered, and often thicker. Its lattice is r²SCAN+rVV10's, from our DFT code. Its free atoms were relaxed in r²SCAN in VASP, to a largest force of 0.03 eV/Å.", "threshold_in_r²SCAN": {"eV": 9.78, "between_eV": [9.545, 10.07], "found": "where the spare energy vanishes, by interpolation", "the_F_leaves_just_above_it_as": "F", "ratio_to_the_frozen_removal_energy": 1.27}, "doubts": ["Some of these results are doubtful; see the notes after them."], "the_kicked_atoms": {"about": "In r²SCAN, before the kick. Bonds are judged by distance, up to 1.25 times the covalent radii's sum, but none is counted between a compound's cations, and only one for an H on a non-metal. Bader's charges scatter by about 0.1 e between like atoms.", "kicked_mass_Da": 19.0, "depth_of_the_F_under_the_highest_atom_Å": 0.32, "bonds_to_the_rest_Å": {"F–Al": [1.86, 1.87]}, "Bader_charges_e": {"the_kicked_F": -0.87, "mean_of_the_atoms_that_hold_it": {"Al": 2.51}}, "the_slab's_gap_on_these_k_points_eV": 5.45}, "frozen_removal_energy": {"about": "The energy to take the kicked atoms far away with every atom frozen, theirs and the slab's, as single points on the r²SCAN structure. The slab and the free atoms are each neutral, and each the lowest that a few starting spins led to. The other methods start from r²SCAN's electronic states, and only rVV10 has long-range dispersion. Nothing relaxes, so it's more than a desorption energy.", "eV": {"r²SCAN": 7.69, "r²SCAN+rVV10": 7.74, "PBEsol": 7.87, "RPBE": 7.2, "HSE06": 7.47}, "the_methods": "agree that it costs energy", "spread_eV": 0.67, "spread_%_of_r²SCAN's": 8.7, "moments_in_r²SCAN_μB": {"free F": 1, "the slab that is left": 1.0}}, "trials_in_r²SCAN": [{"kick_eV": 9.545, "outcome": "F comes clear, but would fall back", "after_fs": 54, "steps_calculated": 39, "highest_rise_Å": 3.44, "kinetic_energy_along_the_normal_eV": 1.8, "binding_that_remains_eV": 2.02, "spare_eV": -0.31, "gained_by_changes_of_spin_state_eV": 0.03, "drift_of_the_total_energy_%_of_the_kick": 0.9}, {"kick_eV": 10.07, "outcome": "F leaves", "after_fs": 49, "steps_calculated": 40, "highest_rise_Å": 3.36, "kinetic_energy_along_the_normal_eV": 2.4, "binding_that_remains_eV": 1.93, "spare_eV": 0.39, "gained_by_changes_of_spin_state_eV": 0.03, "drift_of_the_total_energy_%_of_the_kick": 0.8}, {"kick_eV": 11.06, "outcome": "F leaves", "after_fs": 44, "steps_calculated": 38, "highest_rise_Å": 3.38, "kinetic_energy_along_the_normal_eV": 3.47, "binding_that_remains_eV": 1.77, "spare_eV": 1.62, "gained_by_changes_of_spin_state_eV": 0.01, "drift_of_the_total_energy_%_of_the_kick": 0.7}], "the_slowest_flight_that_left": {"about": "In r²SCAN, after the kick of 10.07 eV. The rise, the kinetic energy and the pull are along the normal, for the centre of mass of the kicked atoms with any ligands that hung on them, less any that have broken away. Their moment is that within the PAW spheres, which hold only part of it.", "columns": ["fs", "rise_Å", "kinetic_energy_eV", "the_cell's_potential_energy_eV", "pull_back_eV_per_Å", "moment_μB"], "rows": [[5.44, 0.54, 8.82, 1.26, 3.67, 0.0], [11.45, 1.07, 6.79, 3.16, 3.64, 0.0], [17.13, 1.51, 5.33, 4.43, 2.91, 0.0], [24.88, 2.05, 4.02, 5.53, 2.05, 0.0], [33.71, 2.57, 3.13, 6.25, 1.36, 0.0], [41.86, 3.01, 2.62, 6.69, 0.95, 0.0]], "hardest_pull_eV_per_Å": 3.9, "at_a_rise_of_Å": 0.8, "as_F_comes_clear": {"angle_from_the_normal_deg": 12, "kinetic_energy_of_its_sideways_motion_eV": 0.11, "kinetic_energy_of_the_slab_eV": 0.68, "largest_move_of_an_atom_of_the_slab_Å": 0.69}}, "least_energy_of_a_particle_that_could_give_the_kick": {"about": "By the kinematics of one elastic head-on collision, from the r²SCAN threshold. They hold only for one direct hit from behind the atom, as by an electron that has crossed a thin foil, and aren't thresholds for a plasma's ions.", "an_ion_eV": {"He": 17.0, "Ne": 9.79, "Ar": 11.2, "Kr": 16.2, "Xe": 22.1}, "an_electron_keV": 78.6}, "tests_of_the_method": {"The frozen removal energy in r²SCAN on a shifted 2×2 mesh": {"eV": 7.69, "difference_eV": 0.0, "difference_%": 0.0}}, "structure": {"about": "In Å, with atoms counted from 0.", "cell": [[12.576, 0.0, 0.0], [-6.288, 10.891, 0.0], [0.0, 0.0, 23.0]], "symbols": ["Al", "Al", "Al", "Al", "Al", "Al", "Al", "O", "O", "O", "O", "O", "O", "O", "O", "O", "O", "O", "O", "O", "O", "O", "O", "O", "O", "O", "O", "O", "Al", "Al", "Al", "Al", "Al", "Al", "Al", "Al", "Al", "Al", "Al", "Al", "Al", "Al", "O", "O", "O", "O", "O", "O", "O", "O", "O", "O", "O", "O", "O", "O", "O", "O", "O", "O", "O", "O", "O", "Al", "Al", "Al", "Al", "Al", "Al", "Al", "Al", "Al", "Al", "Al", "Al", "Al", "Al", "O", "O", "O", "O", "O", "O", "O", "O", "O", "O", "O", "O", "O", "O", "O", "O", "O", "O", "O", "O", "O", "Al", "Al", "Al", "Al", "Al", "Al", "Al", "Al", "Al", "Al", "Al", "Al", "Al", "Al", "O", "O", "O", "O", "O", "O", "O", "O", "O", "O", "O", "O", "O", "O", "O", "Al", "Al", "Al", "Al", "Al", "Al", "Al", "O", "F", "F", "O", "F", "F", "F", "F", "F", "F"], "positions": [[0.001, 0.0, 2.0], [-0.897, 4.668, 2.0], [-1.796, 9.335, 2.0], [3.594, 3.112, 2.0], [2.696, 7.78, 2.0], [8.085, 1.556, 2.0], [7.187, 6.224, 2.0], [-3.37, 9.925, 2.137], [2.019, 3.702, 2.137], [1.121, 8.369, 2.137], [6.511, 2.146, 2.137], [5.612, 6.814, 2.137], [11.002, 0.59, 2.137], [-2.472, 5.258, 2.137], [3.871, 1.453, 2.137], [2.972, 6.121, 2.137], [2.074, 10.788, 2.137], [7.464, 4.565, 2.137], [6.565, 9.233, 2.137], [-0.621, 3.009, 2.137], [-1.519, 7.677, 2.137], [1.299, 1.069, 2.137], [0.401, 5.737, 2.137], [-0.498, 10.404, 2.137], [4.892, 4.181, 2.137], [3.994, 8.848, 2.137], [9.383, 2.625, 2.137], [-4.091, 7.293, 2.137], [0.899, 2.594, 3.002], [0.001, 7.261, 3.002], [5.39, 1.038, 3.002], [4.492, 5.705, 3.002], [3.594, 10.373, 3.002], [8.984, 4.149, 3.002], [-4.49, 8.817, 3.002], [2.699, 0.521, 3.28], [1.795, 5.185, 3.281], [0.897, 9.856, 3.276], [6.285, 3.628, 3.28], [5.39, 8.297, 3.265], [10.781, 2.078, 3.277], [-2.691, 6.74, 3.279], [0.61, 4.042, 4.285], [-0.292, 8.708, 4.281], [5.106, 2.484, 4.283], [4.2, 7.154, 4.269], [9.598, 0.944, 4.279], [8.702, 5.6, 4.279], [-4.769, 10.273, 4.271], [-0.216, 1.626, 4.276], [-1.12, 6.287, 4.294], [4.283, 0.064, 4.288], [3.373, 4.726, 4.287], [2.475, 9.405, 4.264], [7.875, 3.178, 4.284], [6.977, 7.841, 4.272], [2.298, 2.119, 4.286], [1.394, 6.778, 4.275], [6.786, 0.556, 4.289], [5.892, 5.219, 4.271], [4.996, 9.903, 4.27], [10.386, 3.673, 4.293], [-3.09, 8.335, 4.283], [0.01, 0.017, 5.145], [-0.894, 4.666, 5.197], [-1.791, 9.334, 5.154], [3.599, 3.098, 5.182], [2.681, 7.777, 5.138], [8.076, 1.568, 5.171], [7.193, 6.214, 5.145], [0.897, 2.614, 5.594], [-0.024, 7.237, 5.621], [5.388, 1.037, 5.638], [4.467, 5.675, 5.592], [3.599, 10.405, 5.572], [9.0, 4.146, 5.595], [-4.465, 8.812, 5.59], [-0.612, 3.204, 6.506], [-1.532, 7.902, 6.507], [3.874, 1.664, 6.489], [2.976, 6.35, 6.482], [8.369, 0.132, 6.427], [7.477, 4.768, 6.469], [6.57, 9.453, 6.407], [1.115, 0.983, 6.468], [0.215, 5.617, 6.47], [-0.674, 10.269, 6.511], [4.706, 4.058, 6.46], [3.783, 8.755, 6.404], [9.201, 2.523, 6.508], [8.285, 7.198, 6.494], [-3.179, 9.837, 6.449], [2.194, 3.601, 6.51], [1.28, 8.271, 6.441], [6.696, 2.03, 6.488], [5.792, 6.695, 6.405], [11.188, 0.468, 6.484], [-2.308, 5.15, 6.505], [2.693, 0.538, 7.447], [1.799, 5.212, 7.518], [0.963, 9.875, 7.306], [6.29, 3.63, 7.445], [5.372, 8.298, 7.152], [10.768, 2.048, 7.516], [-2.695, 6.757, 7.536], [0.015, -0.005, 7.718], [-0.898, 4.691, 7.78], [-1.86, 9.328, 7.708], [3.6, 3.127, 7.768], [2.642, 7.78, 7.722], [8.066, 1.547, 7.768], [7.173, 6.213, 7.718], [2.494, 1.995, 8.628], [1.533, 6.709, 8.605], [6.028, 5.125, 8.56], [5.161, 9.713, 8.565], [-2.978, 8.286, 8.671], [-4.753, 10.443, 8.56], [0.627, 4.248, 8.652], [4.247, 7.417, 8.568], [9.574, 1.043, 8.655], [8.67, 5.817, 8.646], [2.255, 9.329, 8.54], [7.66, 3.062, 8.634], [6.709, 7.777, 8.572], [-0.393, 1.49, 8.64], [-1.275, 6.236, 8.618], [0.906, 2.581, 8.773], [0.019, 7.131, 9.335], [4.532, 5.738, 9.129], [5.374, 8.302, 9.808], [3.557, 10.298, 9.118], [8.959, 4.147, 8.784], [-4.545, 8.845, 9.138], [3.26, 4.68, 8.66], [5.125, 2.72, 8.556], [6.953, 0.36, 8.505], [10.54, 3.554, 8.64], [-2.197, 10.831, 8.553], [6.927, 8.874, 10.647], [4.085, 9.354, 10.632], [-0.323, 8.831, 8.658], [0.01, 7.37, 10.97], [5.097, 6.675, 10.644]], "held_atoms": [0, 1, 2, 3, 4, 5, 6, 7, 8, 9, 10, 11, 12, 13, 14, 15, 16, 17, 18, 19, 20, 21, 22, 23, 24, 25, 26, 27, 28, 29, 30, 31, 32, 33, 34], "kicked_atoms": [139], "direction_of_the_kick": [0, 0, 1], "moves_of_over_0.2_Å_by_the_end_of_the_trial_at_10.07_eV": {"O 124": [0.15, 0.04, 0.68], "Al 130": [-0.15, -0.05, 0.17], "Al 133": [0.22, 0.04, -0.01], "F 139": [-0.28, -0.2, 3.36]}}, "notes_on_the_results": {"doubts": ["At 9.545 eV much binding remained where the trajectory stopped, 2.02 eV (21% of the kick). That usually means that the fragment still shares charge with the slab, which r²SCAN exaggerates. Any further loss to the slab is neglected.", "At 10.07 eV much binding remained where the trajectory stopped, 1.93 eV (19% of the kick). That usually means that the fragment still shares charge with the slab, which r²SCAN exaggerates. Any further loss to the slab is neglected."]}, "run_times": ["r²SCAN relaxation in VASP (144 atoms): 351 s on 32 vCPUs (AMD EPYC).", "single point in VASP (r²SCAN), 7 runs (143 to 144 atoms): 74 to 899 s each on 32 vCPUs (AMD EPYC, Intel Xeon).", "single points of a free atom or molecule in VASP, in several spin states (r²SCAN) (1 atoms): 45 s on 16 vCPUs (AMD EPYC).", "a leg of a r²SCAN trajectory in VASP, 6 runs (144 atoms): 551 to 6,737 s each on 32 vCPUs (AMD EPYC, Intel Xeon).", "single points in VASP (r²SCAN, r²SCAN+rVV10, PBEsol, RPBE), 2 runs (143 to 144 atoms): 154 to 4,181 s each on 32 vCPUs (AMD EPYC).", "single points of a free atom or molecule in VASP, in several spin states (r²SCAN, r²SCAN+rVV10, PBEsol, RPBE) (1 atoms): 59 s on 16 vCPUs (AMD EPYC).", "r²SCAN single point in VASP, with Bader's charges by critic2 (144 atoms): 181 s on 32 vCPUs (Intel Xeon).", "single points in VASP (r²SCAN, HSE06), 2 runs (143 to 144 atoms): 590 to 1,865 s each on 32 vCPUs (AMD EPYC).", "single points of a free atom or molecule in VASP, in several spin states (r²SCAN, HSE06) (1 atoms): 47 s on 16 vCPUs (AMD EPYC)."]}